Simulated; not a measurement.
{"material": "amorphous Ga₀.₇Nb₀.₃O₁.₈ on monolayer MoS₂", "family": "amorphous insulators on monolayer channels", "design": {"channel": "MoS2", "host": "Ga", "guest": "Nb", "share": 0.3, "nitrogen": 0}, "what": "one periodic stack of amorphous Ga₀.₇Nb₀.₃O₁.₈ and monolayer MoS₂, with two interfaces", "formula": "Ga31Mo12Nb13H8O83S24", "method": "A stack is periodic, with one perfect trigonal prismatic sheet of 12 formula units between the two faces of a film of the insulator. The film was melted and quenched alone by the learned potential PET-MAD, with every mass set to 25 u, and four hydrogens on each face, which extra anions balance (two H₂O in an oxide). Restraints kept it within 21 Å, the anions apart, and each hydrogen on an anion near its face. That potential, with D3's dispersion, laid the sheet on the film and set the stack's height. Then r²SCAN+rVV10 relaxed its atoms for up to about eight steps at Γ, and r²SCAN at one other k-point lined up the sheet and the film's middle by the potentials at their atoms. The insulator's edges are medians over 6 cells of the glass alone, which PET-MAD quenched and r²SCAN relaxed. They are from PBE0 with 1/ε∞ of exact exchange, in one snapshot of PET-MAD's zero-point and 300 K vibrations. The sheet is cut from the 2H crystal, as r²SCAN+rVV10 relaxes that. Its edges are the free sheet's in HSE06, each moved as spin–orbit coupling moves r²SCAN's. The code is our DFT code, but for the crystal, the spin–orbit shifts and the glass's ε∞, which are VASP's.", "check_against_measurements": {"summary": "This method failed its check, against 20 barriers for holes by photoemission on MoS₂ and WS₂ of one or more layers. A change of insulator was 1.31 eV off (root mean square), where 0.5 was allowed and predicting no change gives 1.28. The values were 1.0 eV off, and the worst, one each of TiO₂ and ZnO, 2.5 eV. Three changes of channel on silica were 0.95 eV off, against 0.57. Six conduction edges by internal photoemission were from 0.4 eV too low to 1.4 eV too high. These figures are from before hydrogen was tethered to the anions in the melt. The channel's gap, which the barrier for electrons subtracts, is unchecked, as are the density, the permittivity and the bonds.", "properties": {}}, "caveats": ["The barriers rest on the dipoles of the film's faces, which the potential and the assumed amount of hydrogen set, and the standard errors leave that out. The potential feels no long-range field, and nothing keeps a film unpolarised. So a stack's barriers are for the film's middle, between faces whose own can differ by 2 eV. An insulator that is grown on a sheet may meet it quite differently, and its screening of the sheet's gap isn't included.", "A stack has a gap if r²SCAN gives it over 0.3 eV at its one k-point. The others are averaged in, and the mean is unsound if they are the majority.", "By our own rule, a cell is partly crystallised if its cations' strongest Bragg peak is over half a perfect crystal's. Glassy ones have 0.15 to 0.4 of it, and some lie between.", "The hybrid's gaps of these glasses can miss those of real films by about 2 eV either way. Silica's is 9.9 eV against a measured 8.9 (Afanas'ev and Stesmans, 2000).", "The quick quench leaves defects in some films, such as molecules of water, or silicon with under four anions."], "this_stack": {"electron_barrier_ev": 0.988, "hole_barrier_ev": 2.825, "r2scan_gap_at_one_k_point_ev": 1.958}, "mean_of_all_stacks": {"electron_barrier_ev": 1.098, "hole_barrier_ev": 2.716, "percent_with_a_gap": 100.0}, "partly_crystallised": false, "strongest_bragg_peak_of_the_cations": 0.205, "closest_pair_across_without_hydrogen": {"atoms": "S–O", "angstrom": 2.96}, "hydrogens_on_no_anion": 0, "oxygens_with_two_or_more_hydrogens": 1, "quench_ps": 15.3, "structure_from_learned_potential": {"lattice_angstrom": [[11.0, 0.0, 0.0], [-5.5, 9.526, 0.0], [0.0, 0.0, 24.988]], "sites_fractional": [["Mo", 0.1729, 0.6851, 0.06], ["S", 0.8367, 0.3538, 0.0001], ["S", 0.8401, 0.3533, 0.1239], ["Mo", 0.339, 0.0186, 0.0606], ["S", 0.0046, 0.6843, 0.9982], ["S", 0.0091, 0.6876, 0.1221], ["Mo", 0.1724, 0.1872, 0.0598], ["S", 0.8376, 0.8517, 0.9983], ["S", 0.8388, 0.852, 0.1228], ["Mo", 0.3386, 0.5184, 0.0601], ["S", 0.0047, 0.1854, 0.9982], ["S", 0.0061, 0.1859, 0.1228], ["Mo", 0.5037, 0.8508, 0.0609], ["S", 0.1715, 0.5179, 0.9977], ["S", 0.1731, 0.5193, 0.1225], ["Mo", 0.5048, 0.3529, 0.0616], ["S", 0.1727, 0.0192, 0.9979], ["S", 0.1707, 0.0209, 0.121], ["Mo", 0.6712, 0.6856, 0.0609], ["S", 0.3402, 0.3526, 0.9982], ["S", 0.3372, 0.3528, 0.1229], ["Mo", 0.8391, 0.0186, 0.0608], ["S", 0.5055, 0.6859, 0.9982], ["S", 0.5041, 0.6847, 0.1228], ["Mo", 0.6713, 0.1869, 0.0622], ["S", 0.3389, 0.852, 0.9983], ["S", 0.3378, 0.8509, 0.1227], ["Mo", 0.8385, 0.5199, 0.0618], ["S", 0.5066, 0.1878, 0.9997], ["S", 0.5035, 0.1856, 0.124], ["Mo", 0.0048, 0.8517, 0.06], ["S", 0.6716, 0.5188, 0.9993], ["S", 0.6712, 0.5204, 0.1239], ["Mo", 0.0056, 0.3524, 0.0606], ["S", 0.6713, 0.0211, 0.9998], ["S", 0.6715, 0.0177, 0.1233], ["Ga", 0.5898, 0.0085, 0.3331], ["O", 0.3711, 0.6109, 0.7551], ["Nb", 0.4388, 0.3017, 0.7496], ["Ga", 0.0008, 0.9796, 0.6762], ["Ga", 0.4504, 0.6272, 0.6884], ["O", 0.4877, 0.4209, 0.4773], ["O", 0.4436, 0.9381, 0.7016], ["O", 0.1984, 0.558, 0.4261], ["O", 0.872, 0.5522, 0.3451], ["O", 0.0968, 0.5219, 0.544], ["O", 0.2345, 0.3446, 0.2663], ["O", 0.855, 0.0347, 0.6863], ["Ga", 0.0919, 0.8845, 0.474], ["O", 0.2758, 0.9391, 0.4906], ["O", 0.6899, 0.8979, 0.4613], ["O", 0.1075, 0.3178, 0.7263], ["O", 0.0724, 0.6148, 0.8498], ["O", 0.3671, 0.7824, 0.5668], ["Nb", 0.2261, 0.3135, 0.6333], ["O", 0.7185, 0.6529, 0.4207], ["O", 0.0848, 0.0212, 0.4341], ["Ga", 0.2236, 0.6259, 0.601], ["O", 0.3791, 0.5841, 0.5194], ["O", 0.6261, 0.3601, 0.7692], ["O", 0.167, 0.7304, 0.6398], ["O", 0.4788, 0.3945, 0.3464], ["Nb", 0.976, 0.6298, 0.2782], ["O", 0.0056, 0.7651, 0.417], ["O", 0.3897, 0.0422, 0.8988], ["Nb", 0.5156, 0.8031, 0.5099], ["Ga", 0.2804, 0.9468, 0.3073], ["Ga", 0.2929, 0.9176, 0.6624], ["Ga", 0.4358, 0.9754, 0.8422], ["O", 0.4209, 0.1564, 0.4228], ["O", 0.6066, 0.0704, 0.4108], ["Nb", 0.6218, 0.9561, 0.6935], ["O", 0.8717, 0.5272, 0.4846], ["O", 0.7428, 0.1628, 0.7224], ["O", 0.4382, 0.939, 0.2797], ["O", 0.3435, 0.1344, 0.3173], ["O", 0.2668, 0.8749, 0.8015], ["O", 0.6328, 0.7265, 0.541], ["Nb", 0.8281, 0.5728, 0.4169], ["O", 0.3831, 0.048, 0.6091], ["O", 0.9875, 0.7613, 0.7744], ["Ga", 0.9112, 0.0953, 0.3367], ["O", 0.6936, 0.9305, 0.8812], ["Nb", 0.8292, 0.8265, 0.5656], ["O", 0.0596, 0.304, 0.606], ["O", 0.0445, 0.0478, 0.7471], ["Nb", 0.23, 0.6752, 0.8047], ["O", 0.7614, 0.0779, 0.2968], ["Ga", 0.0423, 0.7, 0.7019], ["O", 0.3639, 0.3631, 0.5828], ["O", 0.1307, 0.8988, 0.6948], ["O", 0.348, 0.3541, 0.6965], ["Ga", 0.8085, 0.2729, 0.2961], ["O", 0.3363, 0.1127, 0.7576], ["O", 0.6516, 0.0829, 0.6247], ["O", 0.7928, 0.377, 0.5941], ["O", 0.2815, 0.597, 0.3205], ["O", 0.892, 0.2834, 0.897], ["Ga", 0.5463, 0.291, 0.4696], ["Ga", 0.7118, 0.2586, 0.7768], ["O", 0.8906, 0.1012, 0.8114], ["O", 0.2976, 0.5368, 0.6413], ["O", 0.0864, 0.8241, 0.3155], ["O", 0.6657, 0.5503, 0.5845], ["Ga", 0.9986, 0.4186, 0.8495], ["Ga", 0.9755, 0.2031, 0.5469], ["O", 0.3664, 0.3582, 0.803], ["Ga", 0.433, 0.4493, 0.4085], ["O", 0.8454, 0.2341, 0.5095], ["Ga", 0.4982, 0.513, 0.5416], ["O", 0.6238, 0.1145, 0.8281], ["Ga", 0.9006, 0.424, 0.5329], ["O", 0.5489, 0.8319, 0.3559], ["O", 0.1398, 0.1193, 0.6355], ["O", 0.6258, 0.2013, 0.3189], ["O", 0.1395, 0.635, 0.7408], ["O", 0.1287, 0.0065, 0.8511], ["O", 0.9827, 0.3116, 0.3164], ["O", 0.5727, 0.3125, 0.6622], ["O", 0.2443, 0.3204, 0.3924], ["O", 0.5914, 0.5738, 0.6976], ["O", 0.8351, 0.891, 0.357], ["O", 0.2228, 0.9506, 0.2281], ["Ga", 0.7811, 0.1198, 0.8637], ["Nb", 0.3443, 0.694, 0.3814], ["Ga", 0.0125, 0.9094, 0.3661], ["O", 0.6746, 0.3719, 0.4146], ["Ga", 0.5866, 0.7944, 0.8247], ["Ga", 0.1994, 0.4878, 0.4913], ["Nb", 0.6141, 0.2177, 0.6045], ["O", 0.6306, 0.8853, 0.7599], ["O", 0.9112, 0.693, 0.2285], ["O", 0.6215, 0.6574, 0.8397], ["Ga", 0.4112, 0.9823, 0.4315], ["O", 0.9644, 0.8107, 0.529], ["Ga", 0.5183, 0.2531, 0.3577], ["O", 0.4225, 0.7956, 0.8422], ["Ga", 0.6712, 0.7911, 0.3968], ["Ga", 0.1482, 0.4417, 0.2825], ["O", 0.8874, 0.0117, 0.5541], ["Ga", 0.0948, 0.1931, 0.4314], ["Ga", 0.263, 0.2534, 0.3211], ["O", 0.1855, 0.4757, 0.8301], ["O", 0.9135, 0.1496, 0.4102], ["O", 0.5617, 0.9899, 0.5241], ["O", 0.9025, 0.3435, 0.7857], ["Nb", 0.139, 0.9651, 0.7856], ["O", 0.1218, 0.2904, 0.4958], ["Nb", 0.6894, 0.5157, 0.6552], ["O", 0.5523, 0.2233, 0.5345], ["O", 0.4744, 0.6308, 0.4114], ["O", 0.8655, 0.5757, 0.6811], ["O", 0.8202, 0.4122, 0.2507], ["Ga", 0.2548, 0.423, 0.7732], ["O", 0.3226, 0.8706, 0.3712], ["O", 0.0937, 0.5671, 0.252], ["O", 0.872, 0.8192, 0.6365], ["Nb", 0.9257, 0.1719, 0.744], ["O", 0.0757, 0.0892, 0.3301], ["O", 0.569, 0.7933, 0.6537], ["O", 0.4056, 0.8068, 0.4545], ["Ga", 0.7533, 0.0933, 0.4534], ["Ga", 0.3818, 0.954, 0.5494], ["H", 0.4706, 0.9865, 0.2457], ["H", 0.1212, 0.8969, 0.2239], ["H", 0.2517, 0.0434, 0.2142], ["H", 0.7274, 0.3998, 0.2465], ["H", 0.6583, 0.8992, 0.917], ["H", 0.6349, 0.6175, 0.8076], ["H", 0.2943, 0.0238, 0.8948], ["H", 0.9685, 0.6985, 0.8046]]}, "structure_after_r2scan": {"lattice_angstrom": [[11.0, 0.0, 0.0], [-5.5, 9.526, 0.0], [0.0, 0.0, 24.988]], "sites_fractional": [["Mo", 0.2444, 0.7586, 0.0581], ["S", 0.9106, 0.4268, 0.9956], ["S", 0.9109, 0.4263, 0.1206], ["Mo", 0.4115, 0.0921, 0.0581], ["S", 0.0779, 0.759, 0.9952], ["S", 0.077, 0.7576, 0.1198], ["Mo", 0.2439, 0.2599, 0.058], ["S", 0.9111, 0.9256, 0.9955], ["S", 0.9113, 0.9254, 0.1208], ["Mo", 0.4102, 0.5916, 0.058], ["S", 0.0774, 0.2589, 0.9954], ["S", 0.0774, 0.2595, 0.1207], ["Mo", 0.5775, 0.9255, 0.059], ["S", 0.2437, 0.592, 0.9953], ["S", 0.2437, 0.5916, 0.1206], ["Mo", 0.5768, 0.4254, 0.0576], ["S", 0.2447, 0.0926, 0.9958], ["S", 0.2446, 0.0936, 0.12], ["Mo", 0.7445, 0.7588, 0.0582], ["S", 0.41, 0.4255, 0.9951], ["S", 0.4107, 0.4258, 0.1205], ["Mo", 0.9114, 0.0925, 0.0582], ["S", 0.5777, 0.7594, 0.9963], ["S", 0.5772, 0.7578, 0.1209], ["Mo", 0.7445, 0.2599, 0.058], ["S", 0.4119, 0.9249, 0.9962], ["S", 0.4104, 0.9253, 0.1212], ["Mo", 0.9103, 0.5922, 0.0579], ["S", 0.5773, 0.2584, 0.9953], ["S", 0.5778, 0.2597, 0.1205], ["Mo", 0.0775, 0.9253, 0.0579], ["S", 0.7439, 0.5924, 0.9952], ["S", 0.7426, 0.5908, 0.1202], ["Mo", 0.0769, 0.4255, 0.0579], ["S", 0.7433, 0.0917, 0.9962], ["S", 0.7452, 0.0936, 0.1209], ["Ga", 0.5574, 0.9863, 0.3346], ["O", 0.3702, 0.6006, 0.7512], ["Nb", 0.4464, 0.2959, 0.7442], ["Ga", 0.0002, 0.9683, 0.6765], ["Ga", 0.4512, 0.6084, 0.6851], ["O", 0.4536, 0.3957, 0.4763], ["O", 0.4418, 0.9128, 0.6997], ["O", 0.1641, 0.5382, 0.4268], ["O", 0.8378, 0.5347, 0.3452], ["O", 0.064, 0.5016, 0.5467], ["O", 0.2014, 0.3201, 0.2683], ["O", 0.8507, 0.0189, 0.6868], ["Ga", 0.0606, 0.8636, 0.4758], ["O", 0.2453, 0.9189, 0.4925], ["O", 0.6594, 0.8751, 0.4639], ["O", 0.0989, 0.3082, 0.7244], ["O", 0.0793, 0.5974, 0.8539], ["O", 0.3437, 0.7584, 0.5696], ["Nb", 0.2147, 0.297, 0.6323], ["O", 0.6885, 0.631, 0.4227], ["O", 0.0562, 0.0006, 0.4358], ["Ga", 0.1997, 0.599, 0.6026], ["O", 0.3382, 0.5599, 0.5183], ["O", 0.6291, 0.3435, 0.7652], ["O", 0.1495, 0.7084, 0.6417], ["O", 0.4423, 0.3711, 0.3465], ["Nb", 0.9485, 0.608, 0.2785], ["O", 0.9759, 0.7431, 0.4189], ["O", 0.3974, 0.0575, 0.8931], ["Nb", 0.486, 0.7779, 0.5103], ["Ga", 0.2492, 0.9252, 0.3059], ["Ga", 0.2867, 0.8916, 0.6651], ["Ga", 0.4327, 0.9661, 0.8422], ["O", 0.3897, 0.1346, 0.4233], ["O", 0.577, 0.0498, 0.4135], ["Nb", 0.625, 0.9386, 0.6938], ["O", 0.8395, 0.4975, 0.4845], ["O", 0.7385, 0.1429, 0.7239], ["O", 0.407, 0.9144, 0.2803], ["O", 0.3119, 0.1112, 0.3182], ["O", 0.2625, 0.8646, 0.8018], ["O", 0.5947, 0.6899, 0.5409], ["Nb", 0.798, 0.5508, 0.4175], ["O", 0.3696, 0.0238, 0.6103], ["O", 0.9781, 0.7593, 0.773], ["Ga", 0.8797, 0.0725, 0.3395], ["O", 0.6913, 0.9115, 0.8808], ["Nb", 0.8, 0.7925, 0.5723], ["O", 0.0445, 0.2863, 0.6069], ["O", 0.0488, 0.0447, 0.7457], ["Nb", 0.2272, 0.6608, 0.8058], ["O", 0.7304, 0.0553, 0.2995], ["Ga", 0.031, 0.6881, 0.7052], ["O", 0.3608, 0.3516, 0.5835], ["O", 0.1317, 0.8879, 0.6967], ["O", 0.3258, 0.3301, 0.696], ["Ga", 0.7774, 0.2499, 0.2979], ["O", 0.3381, 0.1084, 0.7574], ["O", 0.6475, 0.0674, 0.6249], ["O", 0.7612, 0.3645, 0.5988], ["O", 0.2571, 0.5734, 0.3233], ["O", 0.8945, 0.2673, 0.8978], ["Ga", 0.5178, 0.2696, 0.4693], ["Ga", 0.7104, 0.2406, 0.7786], ["O", 0.8924, 0.0872, 0.8128], ["O", 0.2896, 0.5207, 0.64], ["O", 0.0574, 0.801, 0.3173], ["O", 0.6943, 0.5701, 0.5885], ["Ga", 0.0026, 0.4005, 0.8499], ["Ga", 0.9421, 0.1721, 0.5522], ["O", 0.3865, 0.368, 0.7974], ["Ga", 0.3981, 0.4275, 0.4085], ["O", 0.8135, 0.2098, 0.5156], ["Ga", 0.4604, 0.4947, 0.5368], ["O", 0.6249, 0.0986, 0.8298], ["Ga", 0.8666, 0.4014, 0.5368], ["O", 0.5197, 0.8115, 0.3588], ["O", 0.1305, 0.1034, 0.6317], ["O", 0.594, 0.1784, 0.3201], ["O", 0.1307, 0.6253, 0.7435], ["O", 0.1294, 0.0062, 0.8499], ["O", 0.9514, 0.29, 0.3196], ["O", 0.549, 0.2807, 0.6609], ["O", 0.2094, 0.2989, 0.3939], ["O", 0.5743, 0.531, 0.693], ["O", 0.8053, 0.8692, 0.3594], ["O", 0.1879, 0.9245, 0.2274], ["Ga", 0.7813, 0.1022, 0.8658], ["Nb", 0.3146, 0.6745, 0.3833], ["Ga", 0.9834, 0.887, 0.3676], ["O", 0.6414, 0.3516, 0.4131], ["Ga", 0.5795, 0.7774, 0.8253], ["Ga", 0.1571, 0.4622, 0.4917], ["Nb", 0.5844, 0.1819, 0.6036], ["O", 0.6294, 0.8689, 0.7605], ["O", 0.9037, 0.6801, 0.2256], ["O", 0.6096, 0.6378, 0.8411], ["Ga", 0.3811, 0.962, 0.4326], ["O", 0.9354, 0.791, 0.5308], ["Ga", 0.4872, 0.2327, 0.358], ["O", 0.4186, 0.786, 0.8423], ["Ga", 0.6418, 0.7686, 0.3989], ["Ga", 0.1188, 0.4192, 0.2861], ["O", 0.8483, 0.9795, 0.5597], ["Ga", 0.0625, 0.1707, 0.4339], ["Ga", 0.2308, 0.2291, 0.3226], ["O", 0.1867, 0.4587, 0.8264], ["O", 0.8803, 0.1265, 0.4133], ["O", 0.5319, 0.9661, 0.5262], ["O", 0.9016, 0.3266, 0.7866], ["Nb", 0.1418, 0.9595, 0.7856], ["O", 0.0862, 0.2656, 0.4984], ["Nb", 0.6904, 0.4858, 0.652], ["O", 0.5391, 0.2084, 0.5331], ["O", 0.4442, 0.6109, 0.4147], ["O", 0.8559, 0.5527, 0.6874], ["O", 0.7932, 0.3898, 0.2517], ["Ga", 0.2558, 0.4112, 0.7678], ["O", 0.296, 0.8518, 0.3715], ["O", 0.0693, 0.5473, 0.2561], ["O", 0.8749, 0.8072, 0.6396], ["Nb", 0.9239, 0.158, 0.7453], ["O", 0.0442, 0.0666, 0.3324], ["O", 0.5801, 0.7759, 0.653], ["O", 0.3726, 0.7863, 0.4567], ["Ga", 0.7217, 0.0717, 0.4574], ["Ga", 0.3493, 0.923, 0.5497], ["H", 0.4361, 0.9451, 0.244], ["H", 0.0875, 0.8613, 0.2209], ["H", 0.2147, 0.0117, 0.2086], ["H", 0.7017, 0.3764, 0.243], ["H", 0.6653, 0.8726, 0.9166], ["H", 0.5377, 0.5469, 0.8284], ["H", 0.3004, 0.0357, 0.8919], ["H", 0.9107, 0.6995, 0.7996]]}, "definitions": "The barrier for holes is the channel's valence edge less the insulator's, and that for electrons is the insulator's conduction edge less the channel's. By our own rule, the glass's valence edge passes over one filled level for every 20 anions, which in oxides usually puts it 0.2 to 0.7 eV under the highest, and with nitrogen can put it further. Its conduction edge passes over up to as many empty levels that are spread over fewer than ten atoms.", "run_times": ["r²SCAN and HSE06 on the channel in our DFT code, 2 runs (3 to 12 atoms): 8 to 30 s each on 16 vCPUs (AMD EPYC, Intel Xeon).", "melt, quench and vibrations of the glass with PET-MAD, 6 runs (112 atoms): 2,828 to 3,188 s each on 4 vCPUs (AMD EPYC).", "r²SCAN relaxation of the glass in our DFT code, 6 runs (112 atoms): 239 to 652 s each on 16 vCPUs (AMD EPYC).", "levels of the glass in our DFT code, once with HSE06 and twice with dielectric-dependent PBE0, 6 runs (112 atoms): 345 to 724 s each on 16 vCPUs (AMD EPYC, Intel Xeon).", "melt and quench of the film with PET-MAD, 16 runs (135 atoms): 1,476 to 3,249 s each on 4 vCPUs (AMD EPYC, Intel Xeon).", "relaxation of the sheet on the film with PET-MAD and D3, 16 runs (171 atoms): 397 to 659 s each on 4 vCPUs (AMD EPYC, Intel Xeon).", "r²SCAN+rVV10 relaxation of the stack in our DFT code, 16 runs (171 atoms): 58 to 159 s each on 16 vCPUs (AMD EPYC, Intel Xeon)."]}